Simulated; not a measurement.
{"formula": "CdCr2Se4", "space_group": "Fd-3m", "property": "sound speeds, the Debye temperature, and rough estimates of the thermal conductivity", "method": {"name": "Christoffel's equation for sound, starting from the crystal as relaxed in SCAN", "program": "VASP 6.6.1", "in_general": "The elastic constants, from strained cells in the ground state's own method, give the speeds and the Debye temperature. Cahill's model gives the conductivity of a glass, and Slack's formula a rough one for the crystal, with no scattering calculated and the anharmonicity guessed from Poisson's ratio. In our test on 51 measured crystals, with r²SCAN's elastic constants, Slack's was typically off by a factor of 2.6, either way. The ground state's own program gives the stresses. Our own scripts fit the elastic constants to them, and apply the published formulas."}, "caution": "Some of these results are doubtful; see the notes after them.", "values": {"longitudinal_sound_speed_of_a_polycrystal_in_km/s": null, "shear_sound_speed_of_a_polycrystal_in_km/s": null, "Debye_mean_of_the_sound_speeds_in_km/s": null, "highest_sound_speed_in_any_direction_in_km/s": null, "lowest_sound_speed_in_any_direction_in_km/s": null, "acoustic_impedance_of_a_polycrystal_in_MRayl": null, "Debye_temperature_from_the_elastic_constants_in_K": null, "least_lattice_thermal_conductivity_at_300_K_by_Cahill's_model_in_W/(m_K)": null, "lattice_thermal_conductivity_at_300_K_by_Slack's_formula_in_W/(m_K)": null}, "structure": {"origin_choice": 2, "cell": {"a": 10.781}, "sites": [["Cd", "8a", 0.125, 0.125, 0.125], ["Cr", "16d", 0.5, 0.5, 0.5], ["Se", "32e", 0.2645, 0.2645, 0.2645]], "relaxed_in": "SCAN", "starting_structure": "a measured one from the Crystallography Open Database"}, "notes_on_the_results": {"notes": ["Sound, from the elastic constants by VASP's SCAN: not settled. A strained cell lies 0.2 meV per atom lower than it would if its stress were linear in the strain, so the stresses give no reliable elastic constants. That can happen where a strain lets an open shell's orbitals or spins settle into another state, or where the crystal is near an instability."]}, "run_times": {"this_calculation": ["The learned potential PET-OMat, finite-difference Hessian to precondition DFT's relaxation, 3 runs (14 atoms): 10 to 12 s each on 4 vCPUs (AMD EPYC), summing to 33 s.", "VASP, SCAN relaxation in a fixed cell for the elastic constants, 2 runs (14 atoms, 6×6×6 k-mesh, spin-polarised, 3 steps): 22 to 31 min each on 32 vCPUs.", "VASP, SCAN relaxation in a fixed cell for the elastic constants (14 atoms, 6×6×6 k-mesh, spin-polarised, 2 steps): 16 min on 16 vCPUs (AMD EPYC).", "Together these used 33 vCPU-hours."]}}